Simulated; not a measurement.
{"formula": "Rb2CeCl4F2", "space_group": "C2/m", "property": "refractive index and optical absorption", "method": {"name": "r²SCAN+rVV10 by independent particles, moved to HSE06's gap, without excitons, local fields, phonons or spin–orbit coupling", "program": "dft", "known_error": "In our tests on 54 crystals with direct gaps over 1.2 eV, it missed the refractive index measured below the gap by 3% on average, while Abbe numbers were about a quarter too high, and absorption near the edge was often only half the measured."}, "notes": ["r²SCAN+rVV10 misplaces the f levels of Ce, so the transitions from or to them are unreliable.", "The onsets share the error of HSE06's gap. In our three tests on gaps that end in an empty f level, HSE06 without spin–orbit coupling lay 0 to 1.1 eV above the measured optical gap.", "Coordinates of k are in the reciprocal axes of the conventional cell.", "The remaining notes are on the crystal's structure and ground state.", "The gap of a halide in r²SCAN+rVV10 is typically 25 to 35% too narrow, by our tests."], "caution": "Some of these results are doubtful; see the notes after them.", "values": {"refractive_index_at_long_wavelengths": 1.7, "electronic_permittivity": 2.91, "refractive_index_at_589_nm": 1.75, "refractive_index_at_589_nm_by_polarisation": {"at 48° from c": 1.66, "at 38° from a": 1.78, "along b": 1.81}, "birefringence_at_long_wavelengths": 0.119, "birefringence_at_589_nm": 0.156, "abbe_number": 19, "onset_of_direct_absorption_at_1_per_μm_eV": 3.47, "onset_above_band_gap_eV": 0.21, "onset_of_direct_absorption_at_10_per_μm_eV": 3.62, "direct_absorption_at_589_nm_per_μm": 0, "efficiency_of_an_ideal_solar_cell_0.5_μm_thick_by_direct_absorption_percent": 1.4}, "structure": {"cell": {"a": 11.466, "b": 7.486, "c": 5.593, "beta": 100.19}, "sites": [["Rb", "4i", 0.3352, 0, 0.6823], ["Ce", "2a", 0, 0, 0], ["Cl", "8j", 0.1053, 0.2587, 0.7904], ["F", "4i", 0.1437, 0, 0.2879]], "relaxed_in": "r²SCAN+rVV10", "starting_structure": "a calculated one from the Alexandria database"}, "ground_state": {"method": "r²SCAN+rVV10", "program": "dft", "energy_above_hull_meV_per_atom": 21, "magnetic_order": "none"}, "notes_on_the_results": {"notes": ["Every transition is moved up by 1.40 eV, which makes the least direct gap 3.27 eV, as in HSE06. That is also its band gap, to within 0.02 eV.", "The transition across r²SCAN+rVV10's least direct gap, at the zone-boundary point k = (0, 0, 0.5), is forbidden or nearly so: its Kane energy 2|p|²/m is under 0.01 eV. No transition at that point up to 3.0 eV higher has a mean Kane energy of 1 eV.", "Some polarisation reaches 1 per μm at 3.46 eV, and at 3.56 eV all of them do, a spread of 0.10 eV. The first polarisation lies at 38° from c and the last at 48° from c, 86° apart.", "Up to 10 eV, the mean ε₂, smoothed by 0.1 eV, has 6 peaks, of which the lowest in energy and the most prominent are 1.3 at 3.7 eV, 2.2 at 5.4 eV, 0.70 at 6.7 eV and 2.7 at 7.8 eV.", "Spin–orbit coupling, which is left out, narrows the band gap by 0.07 eV, and may move the onsets by as much."]}, "run_times": {"this_property": ["HSE06 single point with band energies (9 atoms, 45 k-points, bands at 5 k-points): 2.6 min on 16 vCPUs (Intel Xeon).", "r²SCAN+rVV10 single point with independent-particle optics (9 atoms, 72 k-points, 91 bands, k·p interpolation between the k-points): 48 s on 4 vCPUs (Intel Xeon).", "r²SCAN+rVV10 single point with independent-particle optics (9 atoms, 72 k-points, 1 k-point for the optics, 29 empty bands): 53 s on 4 vCPUs (Intel Xeon).", "Together these used 48 vCPU-minutes."]}}